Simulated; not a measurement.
{"formula": "FrSm(SeO4)2", "space_group": "P-3", "property": "refractive index and optical absorption", "method": {"name": "r²SCAN by independent particles, moved to HSE06's gap, without excitons, local fields, phonons or spin–orbit coupling", "program": "our DFT code", "known_error": "We have no test with 4f electrons held in the core, and in our tests on 54 other crystals with direct gaps over 1.2 eV, it missed the refractive index measured below the gap by 3% on average."}, "notes": ["The 4f electrons of Sm are held in the core, so every transition from or to them is missing, and the real crystal can absorb light below these onsets.", "The onsets share the error of HSE06's gap. In our tests on 19 crystals other than halides to which it gave over 6 eV, HSE06 missed the measured gap, mostly an edge of absorption, by 0.65 eV on average, and was usually too narrow.", "The remaining notes are on the crystal's structure and ground state.", "Nearly all the compounds of Fr from which the hull is built are copies of like elements' compounds, so a missing competing phase is likelier than usual.", "Sm is calculated as trivalent, with its 4f electrons held in the core, so their moment and levels are left out. Its PAW file is pslibrary's, regenerated with an added f projector that was set by agreement with VASP.", "Sm's empty 4f level may really lie below the conduction band, and narrow the gap.", "The gap in r²SCAN is usually too narrow, unless a real 4f level lies inside it.", "The ground state's values with spin–orbit coupling are our DFT code's without it, plus the changes that VASP finds in r²SCAN, since our DFT code can't add it with our PAW files that hold 4f electrons in the core."], "caution": "Some of these results are doubtful; see the notes after them.", "values": {"refractive_index_at_long_wavelengths": 1.62, "electronic_permittivity": 2.61, "refractive_index_at_589_nm": 1.63, "refractive_index_at_589_nm_by_polarisation": {"across c": 1.63, "along c": 1.65}, "birefringence_at_long_wavelengths": 0.022, "birefringence_at_589_nm": 0.023, "abbe_number": 54, "onset_of_direct_absorption_at_1_per_μm_eV": 6.66, "onset_above_band_gap_eV": 0.51, "onset_of_direct_absorption_at_10_per_μm_eV": 7.26, "direct_absorption_at_589_nm_per_μm": 0, "efficiency_of_an_ideal_solar_cell_0.5_μm_thick_by_direct_absorption_percent": 0.0}, "structure": {"cell": {"a": 5.556, "c": 9.152}, "sites": [["Fr", "1a", 0, 0, 0], ["Sm", "1b", 0, 0, 0.5], ["Se", "2d", "1/3", "2/3", 0.282], ["O", "2d", "1/3", "2/3", 0.1054], ["O", "6g", 0.0893, 0.3639, 0.3456]], "relaxed_in": "r²SCAN", "starting_structure": "a guess, made by putting other elements into another crystal's structure, with its cell estimated from like compounds, by learned potentials and a fit to DFT's volumes"}, "ground_state": {"method": "r²SCAN", "program": "our DFT code", "energy_above_hull_meV_per_atom": 0, "magnetic_order_without_4f_moments": "none"}, "notes_on_the_results": {"notes": ["Every transition is moved up by 1.23 eV, which makes the least direct gap 6.14 eV, as in HSE06. That is also its band gap.", "The transition across r²SCAN's least direct gap, at Γ, is weak: its Kane energy 2|p|²/m is 0.04 eV, as a mean over polarisations (0.07 across c and 0.00 along c). That is summed over the 2 transitions within about 0.03 eV of the lowest. The first transition at that point whose mean Kane energy is 1 eV or more lies 1.00 eV higher.", "Direct absorption that is under 1 per μm, but can still matter in a thick piece, begins at the least direct gap of 6.14 eV.", "The polarisations' onsets lie close together: their spread, from where one reaches 1 per μm to where all do, is 0.02 eV.", "Up to 13 eV, the mean ε₂, smoothed by 0.1 eV, has peaks of 2.9 at 8.4 eV, 3.2 at 9.7 eV and 2.7 at 11.7 eV.", "Spin–orbit coupling, which is left out, narrows the least direct gap by an estimated 0.06 eV, and may move the onsets by as much."]}, "run_times": {"this_property": ["Our DFT code, HSE06 single point (12 atoms, 32 k-points): 30 s on 16 vCPUs (Intel Xeon).", "Our DFT code, r²SCAN single point with independent-particle optics, 2 runs (12 atoms, 75 k-points): 26 s (1 k-point for the optics, 33 empty bands) and 6.8 min (53 empty bands, k·p interpolation between the k-points) on 4 vCPUs (Intel Xeon).", "Together these used 37 vCPU-minutes."]}}